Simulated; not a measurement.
{"formula": "RhTe6I3", "space_group": "R-3c", "property": "point defect", "of": {"defect": "Br on I's site"}, "method": {"name": "HSE06 supercell at one k-point, with the atoms held where r²SCAN+rVV10 left them after a search in PBEsol, and corrected for its size", "program": "VASP 6.6.1, with our DFT code for the band gap and the permittivities, and pydefect 0.10.1 for the correction"}, "notes": ["Charges from +2 to −2 were calculated, in a supercell of 60 atoms whose images lie 10.0 Å apart. There, at one mean-value k-point, away from Γ, VASP relaxed 15 defect structures with PBEsol, and then, with r²SCAN+rVV10, the best at each charge that the defect held. A relaxation stops, often at its first step in the second functional, once it is predicted to gain under 4 meV more in the first or 8 meV in the second, and that gain is counted. One that runs out of steps may have up to 50 meV left. The size correction (after Kumagai and Oba) uses a static permittivity of 14 to 43 by axis.", "An electron that might trap itself beside it wasn't sought. Only the nearest neighbours are listed, so longer bonds may be left out.", "The remaining notes are on the crystal's structure and ground state.", "Without spin–orbit coupling, a narrow gap in r²SCAN+rVV10 of a compound of Sb, Te, Hg or Tl can be too wide as well as too narrow.", "With spin–orbit coupling a gap in r²SCAN+rVV10 is usually too narrow, so it needn't be nearer the real one than the gap without."], "caution": "The crystal's structure or ground state is in some doubt; see the notes after the results.", "structure": {"cell": {"a": 15.436, "c": 9.989}, "sites": [["Rh", "6a", 0, 0, 0.25], ["Te", "36f", 0.0679, 0.1635, 0.095], ["I", "18e", 0.7319, 0, 0.25]], "relaxed_in": "r²SCAN+rVV10", "starting_structure": "a calculated one from the Materials Project"}, "values": {"host_band_gap_eV": 1.43, "stable_charges": [0], "transition_levels": []}, "ground_state": {"method": "r²SCAN+rVV10", "program": "our DFT code", "energy_above_hull_meV_per_atom": 0, "magnetic_order": "none"}, "notes_on_the_results": {"notes": ["VASP then ran HSE06 on one of the defect's structures and on the perfect cell, with the atoms held. Those are the states that were stable in r²SCAN or might become so, and the hybrid hasn't tested any other charge. The valence-band top is the perfect cell's highest level, moved by r²SCAN's step from its k-point to the true top, and the gap of 1.4 eV is HSE06's by our DFT code. These values leave out spin–orbit coupling, which narrows the ground state's gap by 0.11 eV.", "The defect is neutral at every Fermi level, with no level found in the gap. No positive state was found to be stable in the gap. No negative state was found to be stable in the gap.", "Counting from the valence-band top, the study from r²SCAN+rVV10's energies, in the same gap, has no level in the gap.", "At a charge of 0, it has 2 Te at 2.93 Å and 2 I at 3.79 Å, where I had 2 Te at 3.09 Å and 2 I at 3.76 Å.", "The remaining notes are on the crystal's structure and ground state.", "The ground state's band edges weren't searched for again with spin–orbit coupling, so its gap with that may be too wide."], "on_the_method": {"known_error": "This sort of defect wasn't checked systematically, but donors' levels deeper than 0.1 eV were 0.3 eV from measured ones on average, and anion vacancies' 0.5 eV."}}, "run_times": {"this_property": ["Our DFT code, r²SCAN single point, 2 runs (20 atoms): 26 s (3×3×3 k-mesh) and 47 s (4×4×4 k-mesh) on 4 vCPUs (AMD EPYC).", "Our DFT code, r²SCAN single point with band energies, 2 runs (20 atoms, 3×3×3 k-mesh): 15 s (bands at 25 k-points) and 18 s (bands at 37 k-points) on 16 vCPUs (AMD EPYC).", "Our DFT code, r²SCAN single point with band energies (20 atoms, 3×3×3 k-mesh, bands at 4 k-points): 22 s on 4 vCPUs (Intel Xeon).", "Our DFT code, HSE06 single point with band energies (20 atoms, 3×3×3 k-mesh, bands at 5 k-points): 4.5 min on 32 vCPUs (Intel Xeon).", "Our DFT code, r²SCAN DFPT Γ-point phonons, permittivity and Born charges with their ground state (20 atoms, 32 k-points, 250-point k-mesh for the density and further k-points of its own for the field's response): 5.4 min on 16 vCPUs (AMD EPYC).", "pydefect, finite-size charge corrections, 12 runs: 2 s each on 4 vCPUs (AMD EPYC), summing to 24 s.", "Its runs, timed or not, include those on the perfect crystal, and the semilocal search for the defect's structures."]}}